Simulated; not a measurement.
{"formula": "Cs2(OH)I", "space_group": "P2_1/m", "property": "Bader charges", "method": {"name": "r²SCAN+rVV10, with Bader's analysis of the density", "program": "our DFT code", "known_error": "In our tests on over 100 crystals, our DFT code's and VASP's mean charges of an element differed by 0.01 e in the median, and by about 0.3 e at most, in perchlorates, where our DFT code's match a calculation with all the electrons."}, "notes": ["A Bader charge is not an oxidation state: in a salt it's usually smaller, and in an alloy it also counts how the atoms share the space.", "Our own script averages the atoms' charges, and gives any maximum of the density on a bond between two like atoms of a non-metal or metalloid to those atoms.", "The values leave out spin–orbit coupling.", "The remaining notes are on the crystal's structure and ground state.", "The gap in r²SCAN+rVV10 is typically 20 to 30% too narrow, by our tests."], "structure": {"cell": {"a": 7.628, "b": 4.671, "c": 9.918, "beta": 109.32}, "sites": [["Cs", "2e", 0.1957, 0.25, 0.3688], ["Cs", "2e", 0.2094, 0.25, 0.9674], ["O", "2e", 0.8186, 0.25, 0.8353], ["H", "2e", 0.6844, 0.25, 0.7981], ["I", "2e", 0.6659, 0.25, 0.3018]], "relaxed_in": "r²SCAN+rVV10", "starting_structure": "a calculated one, made by putting other elements into a structure from the Materials Project or the Crystallography Open Database and relaxing it with the learned potential PET-OMat"}, "values": {"mean_charges_e": {"Cs": 0.82, "O": -1.33, "H": 0.49, "I": -0.8}, "mean_basin_volumes_Å3": {"Cs": 39.6, "O": 20.6, "H": 4.4, "I": 59.3}}, "ground_state": {"method": "r²SCAN+rVV10", "program": "our DFT code", "energy_above_hull_meV_per_atom": 22, "magnetic_order": "none"}, "run_times": {"this_property": ["Our DFT code, r²SCAN+rVV10 single point with Bader charges (10 atoms, 120 k-points): 7 s on 16 vCPUs (AMD EPYC)."]}}